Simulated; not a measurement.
{"formula": "TlCl", "space_group": "Pm-3m", "property": "the optical frequencies, with the atoms that move in each", "method": {"name": "lattice dynamics at Γ, starting from the crystal as relaxed in r²SCAN+D3", "program": "our DFT code", "run_in": "r²SCAN+D3", "as_run": ["Our DFT code calculated the vibrations at Γ by perturbation theory in r²SCAN+D3, for the relaxed crystal."], "in_general": "The harmonic frequencies at the zone centre of the primitive cell are calculated in the ground state's own method and magnetic order, for a metal or an insulator. They leave out the longitudinal shift, anharmonicity and the rest of the zone, so they can't show that a crystal is stable. Against 15 or more crystals' measurements, r²SCAN's and HSE06's highest frequency was typically 2 or 3% off, more if soft. Our DFT code gives the force constants, or VASP the forces on displaced atoms, from which our own scripts take them. The scripts impose the crystal's symmetry and the acoustic sum rule, and find the modes."}, "notes": ["Our DFT code calculated the vibrations at Γ by perturbation theory in r²SCAN+D3, for the relaxed crystal."], "caution": "Some of these results are doubtful; see the notes after them.", "values": {"lowest_optical_vibration_at_Γ_in_cm⁻¹": 55, "highest_vibration_at_Γ_without_the_longitudinal_shift_in_cm⁻¹": 55}, "structure": {"cell": {"a": 3.81}, "sites": [["Tl", "1a", 0, 0, 0], ["Cl", "1b", 0.5, 0.5, 0.5]], "relaxed_in": "r²SCAN+D3", "starting_structure": "a measured one from the Crystallography Open Database"}, "notes_on_the_results": {"notes": ["Optical vibrations at Γ in cm⁻¹: 55 (×3). Its kinetic energy is 85% Cl and 15% Tl. In a polar crystal these are the transverse frequencies.", "Each element's frequency in cm⁻¹, if one of its atoms moved in every primitive cell, all in step, with the other atoms held, as a root mean square over sites and directions: Tl 21 and Cl 51. That leaves out the forces between an atom and its own copies, the nearest 3.8 Å away, so an atom that moved alone could be far faster. The root mean square of all the frequencies at Γ, with the three acoustic ones as zero, is 39 cm⁻¹."], "on_the_method": {"caveats": ["D3's coefficients change steeply with this crystal's size, which may have given it a false cell, energy, modulus or magnetic order."]}}, "run_times": {"this_calculation": ["Our DFT code, r²SCAN+D3 DFPT Γ-point phonons with their ground state (2 atoms, 256 k-points): 5 s on 4 vCPUs (Intel Xeon)."]}}